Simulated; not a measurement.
{"formula": "MgFeP2O7", "space_group": "P-1", "property": "electric field gradients and quadrupole couplings", "method": {"name": "r²SCAN+U (U = 2.5 eV on Fe)", "program": "dft", "known_error": "In our tests on 74 crystals, none a known magnet or with a U, 83 quadrupole couplings lay typically 10% from the measured ones, but small ones can be far off, and in four salts with nearly degenerate d orbitals Fe's Mössbauer splittings were mostly 1.6 to 3 times too large."}, "notes": ["The gradients are for atoms at rest. Vzz is the tensor's principal value of largest size. A coupling is the size of eQVzz/h, for the isotope's tabulated quadrupole moment Q (Stone, IAEA, INDC(NDS)-0833, 2021). A site's number counts its element's sites in the structure's order.", "The gradients are those of the magnetic state, whose order, uneven filling of the orbitals or slight distortion can give a site a gradient or an asymmetry that the structure's symmetry forbids. Where it makes a site's atoms differ, the largest is given. An NQR line leaves out the hyperfine field of that order, which would split it.", "The remaining notes are on the crystal's structure and ground state.", "In our tests on oxides, the gap in r²SCAN with a U missed measured ones by 0.5 eV on average, and was about as often too wide as too narrow.", "r²SCAN+U can choose the wrong magnetic order, or give one to a crystal that really has none."], "caution": "The crystal's structure or ground state is in some doubt; see the notes after the results.", "structure": {"cell": {"a": 5.495, "b": 6.365, "c": 7.343, "alpha": 82.12, "beta": 86.42, "gamma": 72.25}, "sites": [["Mg", "2i", 0.1707, 0.3442, 0.3487], ["Fe", "2i", 0.2384, 0.8435, 0.8028], ["P", "2i", 0.2763, 0.8016, 0.3879], ["P", "2i", 0.3067, 0.3182, 0.908], ["O", "2i", 0.1092, 0.649, 0.4314], ["O", "2i", 0.1245, 0.0422, 0.3309], ["O", "2i", 0.1406, 0.549, 0.8294], ["O", "2i", 0.1918, 0.1356, 0.8887], ["O", "2i", 0.3892, 0.3145, 0.1029], ["O", "2i", 0.4319, 0.7201, 0.2084], ["O", "2i", 0.4577, 0.7785, 0.544]], "relaxed_in": "r²SCAN+U (U = 2.5 eV on Fe)", "starting_structure": "a calculated one from the Materials Project"}, "values": {"sites": {"Mg": {"Vzz_1e21_V_per_m2": -1.17, "asymmetry": 0.54, "Vzz_axis": "towards a neighbouring O", "isotope": "25Mg", "quadrupole_coupling_size_MHz": 5.61, "highest_NQR_line_MHz": 1.6}, "Fe": {"Vzz_1e21_V_per_m2": 15.3, "asymmetry": 0.63}, "P1": {"Vzz_1e21_V_per_m2": 5.59, "asymmetry": 0.16}, "P2": {"Vzz_1e21_V_per_m2": 6.19, "asymmetry": 0.11}, "O1": {"Vzz_1e21_V_per_m2": 9.2, "asymmetry": 0.4, "isotope": "17O", "quadrupole_coupling_size_MHz": 5.7, "highest_NQR_line_MHz": 1.66}, "O2": {"Vzz_1e21_V_per_m2": 9.42, "asymmetry": 0.49, "isotope": "17O", "quadrupole_coupling_size_MHz": 5.83, "highest_NQR_line_MHz": 1.68}, "O3": {"Vzz_1e21_V_per_m2": 9.49, "asymmetry": 0.39, "isotope": "17O", "quadrupole_coupling_size_MHz": 5.87, "highest_NQR_line_MHz": 1.71}, "O4": {"Vzz_1e21_V_per_m2": 9.94, "asymmetry": 0.32, "isotope": "17O", "quadrupole_coupling_size_MHz": 6.15, "highest_NQR_line_MHz": 1.81}, "O5": {"Vzz_1e21_V_per_m2": 9.33, "asymmetry": 0.46, "isotope": "17O", "quadrupole_coupling_size_MHz": 5.77, "highest_NQR_line_MHz": 1.67}, "O6": {"Vzz_1e21_V_per_m2": 14.4, "asymmetry": 0.27, "isotope": "17O", "quadrupole_coupling_size_MHz": 8.9, "highest_NQR_line_MHz": 2.63}, "O7": {"Vzz_1e21_V_per_m2": 8.78, "asymmetry": 0.67, "isotope": "17O", "quadrupole_coupling_size_MHz": 5.44, "highest_NQR_line_MHz": 1.52}}}, "ground_state": {"method": "r²SCAN+U", "program": "dft", "energy_above_hull_meV_per_atom": 0, "magnetic_order": "antiferromagnetic"}, "notes_on_the_results": {"notes": ["The remaining notes are on the crystal's structure and ground state.", "The electrons with a U may settle in several states, and this is the lowest that a search found in this cell."]}, "run_times": {"this_property": ["r²SCAN+U single point with electric field gradients (44 atoms, 84 k-points, spin-polarised): 88 s on 16 vCPUs (AMD EPYC)."]}}